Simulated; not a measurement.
{"material": "amorphous Hf₀.₈B₀.₂O₁.₃₈N₀.₃₅ on GaN", "family": "amorphous insulators on GaN and silicon carbide", "design": {"channel": "GaN", "host": "Hf", "guest": "B", "share": 0.2, "nitrogen": 0.2}, "what": "one periodic stack of amorphous Hf₀.₈B₀.₂O₁.₃₈N₀.₃₅ and GaN(0001), with two interfaces", "formula": "Ga120Hf33B8H18N136O63", "method": "Quenched from the melt with the learned potential PET-MAD, and partly relaxed in r²SCAN with the channel's inner planes held. The barriers use this stack's line-up, HSE06 edges for the channel, and dielectric-dependent PBE0 edges for the vibrating glass. The channel is two mirrored halves, whose backs are capped with hydrogen and face each other across a gap.", "check_against_measurements": {"summary": "Barriers for holes were compared with 18 photoemission values from three groups, mostly of simple oxides on GaN. A change of insulator within one group's values was 0.63 eV off, against 1.03 eV for predicting no change, but among the metal oxides alone it was hardly better than predicting no change. Barriers for electrons failed the same check (1.6 eV off, no better than no change), and oxynitrides, the interface's own dipole and the other properties are unchecked.", "properties": {"barrier for holes": {"bar": "missed, with an error in a change of 0.63 eV, where 0.5 was allowed and predicting no change gives 1.03", "least_change_taken_as_resolved": "0.65 eV"}}, "failed": {"barrier for electrons": "an error in a change of 1.63 eV, against a bar of 0.50 and 1.60 for predicting no change"}}, "known_limit": "Against 12 measured cases on GaN and SiC, ten of this method's conduction edges were within about 0.8 eV, as often high as low. MgO's was about 3 eV too low, and that of an oxide of Al and Ti 1.5 eV too high. So a change in the barrier for electrons between insulators was no better than predicting none.", "caveats": ["By our own rule, a cell is partly crystallised if its cations' strongest Bragg peak is over half a perfect crystal's. Glassy ones have 0.15 to 0.4 of it, and some lie between.", "The hybrid's gaps of these glasses can miss those of real films by about 2 eV either way. Silica's is 9.9 eV against a measured 8.9 (Afanas'ev and Stesmans, 2000), and MgO's barriers on GaN are 2.3 eV for holes and 0.1 for electrons, against a measured 1.2 and 2.8 (Supardan and colleagues, 2019)."], "against_photoemission": "This very pair wasn't compared. In the check's HfO₂ on GaN, the barrier for holes is 0.31 eV above the median of 2 series of measurements (whose values span 1.3 eV). Nitrogen moves the valence edge, and this design may miss by another amount.", "quench_ps": 13.8, "partly_crystallised": false, "strongest_bragg_peak_of_the_cations": 0.223, "barriers_ev": {"electrons": 1.381, "holes": 0.454}, "r2scan_gap_at_one_k_point_ev": 2.022, "largest_force_left_ev_angstrom": 0.101, "structure_from_learned_potential": {"lattice_angstrom": [[9.567, 5.524, 0.0], [-9.567, 5.524, 0.0], [0.0, 0.0, 44.884]], "sites_fractional": [["Ga", 0.0041, 0.5024, 0.6255], ["Ga", 0.1636, 0.8229, 0.6274], ["Ga", 0.0017, 0.9984, 0.6216], ["Ga", 0.1677, 0.3343, 0.6252], ["Ga", 0.3381, 0.6657, 0.625], ["Ga", 0.3369, 0.1641, 0.6251], ["Ga", 0.4975, 0.4974, 0.6257], ["Ga", 0.67, 0.8336, 0.6215], ["Ga", 0.5013, 0.994, 0.6264], ["Ga", 0.6655, 0.3289, 0.6256], ["Ga", 0.8339, 0.6679, 0.6253], ["Ga", 0.8327, 0.1687, 0.6245], ["N", 0.1701, 0.6642, 0.6107], ["N", 0.3311, 0.9932, 0.613], ["N", 0.1693, 0.1657, 0.6112], ["N", 0.3333, 0.4962, 0.61], ["N", 0.5035, 0.8321, 0.6092], ["N", 0.5007, 0.3317, 0.611], ["N", 0.6654, 0.663, 0.6107], ["N", 0.8366, 0.0035, 0.6101], ["N", 0.6652, 0.1645, 0.6103], ["N", 0.8338, 0.5, 0.6128], ["N", 0.0026, 0.8315, 0.6104], ["N", 0.0006, 0.3347, 0.6109], ["Ga", 0.1674, 0.6665, 0.5675], ["Ga", 0.333, 0.9984, 0.5683], ["Ga", 0.1678, 0.1674, 0.5671], ["Ga", 0.3335, 0.4997, 0.5672], ["Ga", 0.4996, 0.8331, 0.5666], ["Ga", 0.5002, 0.3334, 0.5674], ["Ga", 0.666, 0.6652, 0.567], ["Ga", 0.8336, 0.0012, 0.5664], ["Ga", 0.666, 0.166, 0.5673], ["Ga", 0.8332, 0.4996, 0.5679], ["Ga", 0.0011, 0.8325, 0.567], ["Ga", 0.0003, 0.334, 0.5673], ["N", 0.0, 0.5, 0.553], ["N", 0.1667, 0.8333, 0.553], ["N", 0.0, 0.0, 0.553], ["N", 0.1667, 0.3333, 0.553], ["N", 0.3333, 0.6667, 0.553], ["N", 0.3333, 0.1667, 0.553], ["N", 0.5, 0.5, 0.553], ["N", 0.6667, 0.8333, 0.553], ["N", 0.5, 0.0, 0.553], ["N", 0.6667, 0.3333, 0.553], ["N", 0.8333, 0.6667, 0.553], ["N", 0.8333, 0.1667, 0.553], ["Ga", 0.0, 0.5, 0.5094], ["Ga", 0.1667, 0.8333, 0.5094], ["Ga", 0.0, 0.0, 0.5094], ["Ga", 0.1667, 0.3333, 0.5094], ["Ga", 0.3333, 0.6667, 0.5094], ["Ga", 0.3333, 0.1667, 0.5094], ["Ga", 0.5, 0.5, 0.5094], ["Ga", 0.6667, 0.8333, 0.5094], ["Ga", 0.5, 0.0, 0.5094], ["Ga", 0.6667, 0.3333, 0.5094], ["Ga", 0.8333, 0.6667, 0.5094], ["Ga", 0.8333, 0.1667, 0.5094], ["N", 0.1667, 0.6667, 0.4951], ["N", 0.3333, 1.0, 0.4951], ["N", 0.1667, 0.1667, 0.4951], ["N", 0.3333, 0.5, 0.4951], ["N", 0.5, 0.8333, 0.4951], ["N", 0.5, 0.3333, 0.4951], ["N", 0.6667, 0.6667, 0.4951], ["N", 0.8333, 1.0, 0.4951], ["N", 0.6667, 0.1667, 0.4951], ["N", 0.8333, 0.5, 0.4951], ["N", 0.0, 0.8333, 0.4951], ["N", 1.0, 0.3333, 0.4951], ["Ga", 0.1667, 0.6667, 0.4515], ["Ga", 0.3333, 1.0, 0.4515], ["Ga", 0.1667, 0.1667, 0.4515], ["Ga", 0.3333, 0.5, 0.4515], ["Ga", 0.5, 0.8333, 0.4515], ["Ga", 0.5, 0.3333, 0.4515], ["Ga", 0.6667, 0.6667, 0.4515], ["Ga", 0.8333, 1.0, 0.4515], ["Ga", 0.6667, 0.1667, 0.4515], ["Ga", 0.8333, 0.5, 0.4515], ["Ga", 0.0, 0.8333, 0.4515], ["Ga", 1.0, 0.3333, 0.4515], ["N", 0.0, 0.5, 0.4373], ["N", 0.1667, 0.8333, 0.4373], ["N", 0.0, 0.0, 0.4373], ["N", 0.1667, 0.3333, 0.4373], ["N", 0.3333, 0.6667, 0.4373], ["N", 0.3333, 0.1667, 0.4373], ["N", 0.5, 0.5, 0.4373], ["N", 0.6667, 0.8333, 0.4373], ["N", 0.5, 0.0, 0.4373], ["N", 0.6667, 0.3333, 0.4373], ["N", 0.8333, 0.6667, 0.4373], ["N", 0.8333, 0.1667, 0.4373], ["Ga", 0.0, 0.5, 0.3937], ["Ga", 0.1667, 0.8333, 0.3937], ["Ga", 0.0, 0.0, 0.3937], ["Ga", 0.1667, 0.3333, 0.3937], ["Ga", 0.3333, 0.6667, 0.3937], ["Ga", 0.3333, 0.1667, 0.3937], ["Ga", 0.5, 0.5, 0.3937], ["Ga", 0.6667, 0.8333, 0.3937], ["Ga", 0.5, 0.0, 0.3937], ["Ga", 0.6667, 0.3333, 0.3937], ["Ga", 0.8333, 0.6667, 0.3937], ["Ga", 0.8333, 0.1667, 0.3937], ["N", 0.1667, 0.6667, 0.3794], ["N", 0.3333, 1.0, 0.3794], ["N", 0.1667, 0.1667, 0.3794], ["N", 0.3333, 0.5, 0.3794], ["N", 0.5, 0.8333, 0.3794], ["N", 0.5, 0.3333, 0.3794], ["N", 0.6667, 0.6667, 0.3794], ["N", 0.8333, 1.0, 0.3794], ["N", 0.6667, 0.1667, 0.3794], ["N", 0.8333, 0.5, 0.3794], ["N", 0.0, 0.8333, 0.3794], ["N", 1.0, 0.3333, 0.3794], ["H", 0.3333, 1.0, 0.3567], ["H", 0.1667, 0.1667, 0.3567], ["H", 0.3333, 0.5, 0.3567], ["H", 0.5, 0.8333, 0.3567], ["H", 0.6667, 0.6667, 0.3567], ["H", 0.6667, 0.1667, 0.3567], ["H", 0.8333, 0.5, 0.3567], ["H", 0.0, 0.8333, 0.3567], ["H", 1.0, 0.3333, 0.3567], ["Ga", 0.0016, 0.5048, 0.9992], ["Ga", 0.1654, 0.8369, 0.9995], ["Ga", 0.0006, 0.001, 0.0007], ["Ga", 0.1725, 0.3358, 0.0003], ["Ga", 0.328, 0.6626, 0.9985], ["Ga", 0.3336, 0.1709, 0.9998], ["Ga", 0.5024, 0.5046, 0.0012], ["Ga", 0.6645, 0.8339, 0.0046], ["Ga", 0.5022, 0.999, 1.0], ["Ga", 0.6742, 0.3357, 0.9978], ["Ga", 0.8374, 0.6698, 0.0026], ["Ga", 0.8345, 0.1638, 0.9993], ["N", 0.1666, 0.6701, 0.0144], ["N", 0.3372, 0.0053, 0.0132], ["N", 0.1686, 0.1693, 0.0148], ["N", 0.3344, 0.5024, 0.0149], ["N", 0.4933, 0.8293, 0.0148], ["N", 0.5049, 0.3352, 0.0123], ["N", 0.6694, 0.6683, 0.0159], ["N", 0.8348, 0.0016, 0.0152], ["N", 0.6686, 0.1663, 0.0134], ["N", 0.8349, 0.5007, 0.0146], ["N", 0.0021, 0.8367, 0.0155], ["N", 0.002, 0.3341, 0.0123], ["Ga", 0.1669, 0.6673, 0.0575], ["Ga", 0.3338, 0.0007, 0.0573], ["Ga", 0.1672, 0.1671, 0.0581], ["Ga", 0.3334, 0.5009, 0.058], ["Ga", 0.4976, 0.8323, 0.0581], ["Ga", 0.5012, 0.3334, 0.0571], ["Ga", 0.6671, 0.6664, 0.0589], ["Ga", 0.8345, 0.0011, 0.0584], ["Ga", 0.6669, 0.1668, 0.0573], ["Ga", 0.8337, 0.4996, 0.0579], ["Ga", 0.0009, 0.834, 0.0583], ["Ga", 0.0004, 0.3337, 0.0571], ["N", 0.0, 0.5, 0.0721], ["N", 0.1667, 0.8333, 0.0721], ["N", 0.0, 0.0, 0.0721], ["N", 0.1667, 0.3333, 0.0721], ["N", 0.3333, 0.6667, 0.0721], ["N", 0.3333, 0.1667, 0.0721], ["N", 0.5, 0.5, 0.0721], ["N", 0.6667, 0.8333, 0.0721], ["N", 0.5, 0.0, 0.0721], ["N", 0.6667, 0.3333, 0.0721], ["N", 0.8333, 0.6667, 0.0721], ["N", 0.8333, 0.1667, 0.0721], ["Ga", 0.0, 0.5, 0.1157], ["Ga", 0.1667, 0.8333, 0.1157], ["Ga", 0.0, 0.0, 0.1157], ["Ga", 0.1667, 0.3333, 0.1157], ["Ga", 0.3333, 0.6667, 0.1157], ["Ga", 0.3333, 0.1667, 0.1157], ["Ga", 0.5, 0.5, 0.1157], ["Ga", 0.6667, 0.8333, 0.1157], ["Ga", 0.5, 0.0, 0.1157], ["Ga", 0.6667, 0.3333, 0.1157], ["Ga", 0.8333, 0.6667, 0.1157], ["Ga", 0.8333, 0.1667, 0.1157], ["N", 0.1667, 0.6667, 0.13], ["N", 0.3333, 1.0, 0.13], ["N", 0.1667, 0.1667, 0.13], ["N", 0.3333, 0.5, 0.13], ["N", 0.5, 0.8333, 0.13], ["N", 0.5, 0.3333, 0.13], ["N", 0.6667, 0.6667, 0.13], ["N", 0.8333, 1.0, 0.13], ["N", 0.6667, 0.1667, 0.13], ["N", 0.8333, 0.5, 0.13], ["N", 0.0, 0.8333, 0.13], ["N", 1.0, 0.3333, 0.13], ["Ga", 0.1667, 0.6667, 0.1736], ["Ga", 0.3333, 1.0, 0.1736], ["Ga", 0.1667, 0.1667, 0.1736], ["Ga", 0.3333, 0.5, 0.1736], ["Ga", 0.5, 0.8333, 0.1736], ["Ga", 0.5, 0.3333, 0.1736], ["Ga", 0.6667, 0.6667, 0.1736], ["Ga", 0.8333, 1.0, 0.1736], ["Ga", 0.6667, 0.1667, 0.1736], ["Ga", 0.8333, 0.5, 0.1736], ["Ga", 0.0, 0.8333, 0.1736], ["Ga", 1.0, 0.3333, 0.1736], ["N", 0.0, 0.5, 0.1879], ["N", 0.1667, 0.8333, 0.1879], ["N", 0.0, 0.0, 0.1879], ["N", 0.1667, 0.3333, 0.1879], ["N", 0.3333, 0.6667, 0.1879], ["N", 0.3333, 0.1667, 0.1879], ["N", 0.5, 0.5, 0.1879], ["N", 0.6667, 0.8333, 0.1879], ["N", 0.5, 0.0, 0.1879], ["N", 0.6667, 0.3333, 0.1879], ["N", 0.8333, 0.6667, 0.1879], ["N", 0.8333, 0.1667, 0.1879], ["Ga", 0.0, 0.5, 0.2315], ["Ga", 0.1667, 0.8333, 0.2315], ["Ga", 0.0, 0.0, 0.2315], ["Ga", 0.1667, 0.3333, 0.2315], ["Ga", 0.3333, 0.6667, 0.2315], ["Ga", 0.3333, 0.1667, 0.2315], ["Ga", 0.5, 0.5, 0.2315], ["Ga", 0.6667, 0.8333, 0.2315], ["Ga", 0.5, 0.0, 0.2315], ["Ga", 0.6667, 0.3333, 0.2315], ["Ga", 0.8333, 0.6667, 0.2315], ["Ga", 0.8333, 0.1667, 0.2315], ["N", 0.1667, 0.6667, 0.2457], ["N", 0.3333, 1.0, 0.2457], ["N", 0.1667, 0.1667, 0.2457], ["N", 0.3333, 0.5, 0.2457], ["N", 0.5, 0.8333, 0.2457], ["N", 0.5, 0.3333, 0.2457], ["N", 0.6667, 0.6667, 0.2457], ["N", 0.8333, 1.0, 0.2457], ["N", 0.6667, 0.1667, 0.2457], ["N", 0.8333, 0.5, 0.2457], ["N", 0.0, 0.8333, 0.2457], ["N", 1.0, 0.3333, 0.2457], ["H", 0.3333, 1.0, 0.2684], ["H", 0.1667, 0.1667, 0.2684], ["H", 0.3333, 0.5, 0.2684], ["H", 0.5, 0.8333, 0.2684], ["H", 0.6667, 0.6667, 0.2684], ["H", 0.6667, 0.1667, 0.2684], ["H", 0.8333, 0.5, 0.2684], ["H", 0.0, 0.8333, 0.2684], ["H", 1.0, 0.3333, 0.2684], ["O", 0.5384, 0.7902, 0.8365], ["O", 0.7244, 0.7003, 0.8606], ["O", 0.0314, 0.642, 0.7132], ["Hf", 0.166, 0.2208, 0.751], ["B", 0.805, 0.6328, 0.8483], ["Hf", 0.5188, 0.113, 0.8882], ["O", 0.3325, 0.007, 0.9084], ["O", 0.9356, 0.6918, 0.8639], ["Hf", 0.1066, 0.5972, 0.7501], ["O", 0.3005, 0.8141, 0.7382], ["N", 0.1572, 0.6619, 0.9133], ["O", 0.7067, 0.4836, 0.8511], ["Hf", 0.73, 0.3652, 0.7444], ["B", 0.5398, 0.0855, 0.78], ["N", 0.559, 0.4574, 0.7942], ["O", 0.8962, 0.4687, 0.8997], ["O", 0.0114, 0.5151, 0.6686], ["Hf", 0.6258, 0.3351, 0.8175], ["O", 0.0276, 0.9352, 0.84], ["N", 0.2876, 0.6455, 0.9555], ["O", 0.4374, 0.2236, 0.8308], ["O", 0.9975, 0.8327, 0.911], ["O", 0.5683, 0.7006, 0.776], ["N", 0.2815, 0.5605, 0.8731], ["Hf", 0.9082, 0.8884, 0.8783], ["O", 0.0528, 0.8983, 0.7846], ["O", 0.9843, 0.5488, 0.8275], ["B", 0.1459, 0.6011, 0.9435], ["B", 0.8487, 0.8456, 0.6675], ["Hf", 0.5023, 0.5174, 0.7514], ["O", 0.9784, 0.9764, 0.6664], ["O", 0.7253, 0.8531, 0.6648], ["O", 0.1749, 0.1701, 0.7959], ["Hf", 0.8564, 0.3248, 0.933], ["N", 0.0093, 0.5193, 0.9564], ["O", 0.5079, 0.973, 0.9583], ["Hf", 0.6718, 0.6863, 0.9398], ["Hf", 0.0445, 0.7623, 0.8208], ["Hf", 0.6538, 0.1413, 0.6919], ["N", 0.4737, 0.657, 0.7216], ["O", 0.7585, 0.8742, 0.9107], ["O", 0.313, 0.192, 0.9566], ["Hf", 0.9217, 0.36, 0.809], ["Hf", 0.5766, 0.4851, 0.8847], ["B", 0.058, 0.6496, 0.6829], ["N", 0.3107, 0.4153, 0.7747], ["O", 0.0154, 0.3612, 0.8485], ["O", 0.4528, 0.5105, 0.8454], ["O", 0.0174, 0.0174, 0.9606], ["O", 0.6598, 0.8376, 0.9635], ["N", 0.3746, 0.6666, 0.6651], ["O", 0.9427, 0.0571, 0.7596], ["O", 0.6404, 0.3027, 0.6666], ["Hf", 0.1535, 0.1491, 0.687], ["Hf", 0.4972, 0.3301, 0.6937], ["O", 0.3291, 0.3434, 0.9159], ["O", 0.183, 0.0601, 0.7314], ["Hf", 0.3964, 0.7879, 0.8633], ["N", 0.5876, 0.9845, 0.7844], ["O", 0.0568, 0.3492, 0.9093], ["O", 0.5336, 0.2932, 0.89], ["O", 0.4002, 0.0473, 0.7775], ["Hf", 0.6917, 0.0208, 0.8276], ["Hf", 0.6752, 0.9784, 0.9323], ["N", 0.6308, 0.9624, 0.724], ["Hf", 0.0661, 0.5492, 0.8701], ["Hf", 0.0442, 0.2266, 0.8761], ["Hf", 0.5471, 0.8206, 0.6864], ["Hf", 0.3289, 0.5056, 0.6922], ["O", 0.8274, 0.6735, 0.8164], ["O", 0.2334, 0.3304, 0.8517], ["O", 0.8423, 0.7226, 0.6652], ["O", 0.8701, 0.1534, 0.8011], ["O", 0.122, 0.7697, 0.6671], ["Hf", 0.6324, 0.6792, 0.8164], ["Hf", 0.9426, 0.642, 0.927], ["O", 0.9052, 0.48, 0.7692], ["O", 0.2077, 0.7547, 0.8498], ["O", 0.8343, 0.678, 0.9612], ["O", 0.5506, 0.2074, 0.719], ["O", 0.7373, 0.2412, 0.8337], ["Hf", 0.4743, 0.8015, 0.7534], ["O", 0.134, 0.7398, 0.7822], ["N", 0.6498, 0.2325, 0.7784], ["O", 0.2922, 0.6272, 0.7737], ["O", 0.7362, 0.5799, 0.9117], ["O", 0.0721, 0.0791, 0.8961], ["O", 0.0412, 0.199, 0.7156], ["O", 0.8352, 0.1976, 0.6658], ["O", 0.6354, 0.4732, 0.7273], ["Hf", 0.2228, 0.9276, 0.7576], ["O", 0.5106, 0.5355, 0.961], ["O", 0.2246, 0.3557, 0.959], ["N", 0.3376, 0.3353, 0.7191], ["O", 0.159, 0.4869, 0.7181], ["O", 0.486, 0.4762, 0.6671], ["B", 0.2951, 0.2978, 0.9449], ["O", 0.722, 0.3399, 0.9581], ["Hf", 0.3243, 0.8509, 0.935], ["Hf", 0.9959, 0.3345, 0.6932], ["B", 0.3193, 0.474, 0.8574], ["O", 0.508, 0.608, 0.9071], ["O", 0.3297, 0.172, 0.6675], ["Hf", 0.7798, 0.0933, 0.7546], ["Hf", 0.3527, 0.3303, 0.8135], ["O", 0.7677, 0.8887, 0.8112], ["O", 0.0912, 0.4118, 0.7792], ["O", 0.7, 0.1519, 0.9075], ["O", 0.5154, 0.0041, 0.8518], ["O", 0.8675, 0.0577, 0.8598], ["O", 0.8254, 0.146, 0.9567], ["B", 0.2363, 0.4872, 0.7776], ["Hf", 0.1441, 0.0053, 0.9334], ["N", 0.1695, 0.8579, 0.9577], ["Hf", 0.9725, 0.0078, 0.8024], ["Hf", 0.3058, 0.5161, 0.9213], ["N", 0.1561, 0.3209, 0.6672], ["N", 0.5279, 0.9772, 0.6667], ["O", 0.4857, 0.8754, 0.9036], ["N", 0.8271, 0.2633, 0.7251]]}, "structure_after_r2scan": {"lattice_angstrom": [[9.567, 5.524, 0.0], [-9.567, 5.524, 0.0], [0.0, 0.0, 44.884]], "sites_fractional": [["Ga", 0.0041, 0.5013, 0.6254], ["Ga", 0.1637, 0.822, 0.6273], ["Ga", 0.0022, 0.9979, 0.6221], ["Ga", 0.1673, 0.3329, 0.6256], ["Ga", 0.3389, 0.6645, 0.6253], ["Ga", 0.3363, 0.1631, 0.6251], ["Ga", 0.4974, 0.4965, 0.6257], ["Ga", 0.6698, 0.8331, 0.6218], ["Ga", 0.5016, 0.9932, 0.6265], ["Ga", 0.6649, 0.3279, 0.6254], ["Ga", 0.834, 0.667, 0.6252], ["Ga", 0.8327, 0.1685, 0.6242], ["N", 0.1705, 0.6634, 0.6106], ["N", 0.3312, 0.9924, 0.6129], ["N", 0.1688, 0.1645, 0.6111], ["N", 0.3332, 0.4948, 0.61], ["N", 0.5038, 0.8313, 0.6092], ["N", 0.5003, 0.3309, 0.6108], ["N", 0.6657, 0.6627, 0.6107], ["N", 0.8369, 0.0027, 0.6102], ["N", 0.6651, 0.1638, 0.6102], ["N", 0.8337, 0.4993, 0.6126], ["N", 0.0027, 0.831, 0.6104], ["N", 0.0008, 0.3343, 0.6107], ["Ga", 0.1676, 0.6665, 0.5675], ["Ga", 0.3329, 0.9983, 0.5684], ["Ga", 0.1677, 0.1674, 0.5673], ["Ga", 0.3334, 0.4996, 0.5673], ["Ga", 0.4998, 0.8332, 0.5667], ["Ga", 0.5001, 0.3333, 0.5675], ["Ga", 0.6659, 0.6652, 0.5672], ["Ga", 0.8337, 0.0011, 0.5666], ["Ga", 0.6658, 0.166, 0.5673], ["Ga", 0.8333, 0.4997, 0.568], ["Ga", 0.001, 0.8326, 0.5671], ["Ga", 0.0006, 0.334, 0.5674], ["N", 0.0, 0.5, 0.553], ["N", 0.1667, 0.8333, 0.553], ["N", 0.0, 0.0, 0.553], ["N", 0.1667, 0.3333, 0.553], ["N", 0.3333, 0.6667, 0.553], ["N", 0.3333, 0.1667, 0.553], ["N", 0.5, 0.5, 0.553], ["N", 0.6667, 0.8333, 0.553], ["N", 0.5, 0.0, 0.553], ["N", 0.6667, 0.3333, 0.553], ["N", 0.8333, 0.6667, 0.553], ["N", 0.8333, 0.1667, 0.553], ["Ga", 0.0, 0.5, 0.5094], ["Ga", 0.1667, 0.8333, 0.5094], ["Ga", 0.0, 0.0, 0.5094], ["Ga", 0.1667, 0.3333, 0.5094], ["Ga", 0.3333, 0.6667, 0.5094], ["Ga", 0.3333, 0.1667, 0.5094], ["Ga", 0.5, 0.5, 0.5094], ["Ga", 0.6667, 0.8333, 0.5094], ["Ga", 0.5, 0.0, 0.5094], ["Ga", 0.6667, 0.3333, 0.5094], ["Ga", 0.8333, 0.6667, 0.5094], ["Ga", 0.8333, 0.1667, 0.5094], ["N", 0.1667, 0.6667, 0.4951], ["N", 0.3333, 1.0, 0.4951], ["N", 0.1667, 0.1667, 0.4951], ["N", 0.3333, 0.5, 0.4951], ["N", 0.5, 0.8333, 0.4951], ["N", 0.5, 0.3333, 0.4951], ["N", 0.6667, 0.6667, 0.4951], ["N", 0.8333, 1.0, 0.4951], ["N", 0.6667, 0.1667, 0.4951], ["N", 0.8333, 0.5, 0.4951], ["N", 0.0, 0.8333, 0.4951], ["N", 1.0, 0.3333, 0.4951], ["Ga", 0.1667, 0.6667, 0.4515], ["Ga", 0.3333, 1.0, 0.4515], ["Ga", 0.1667, 0.1667, 0.4515], ["Ga", 0.3333, 0.5, 0.4515], ["Ga", 0.5, 0.8333, 0.4515], ["Ga", 0.5, 0.3333, 0.4515], ["Ga", 0.6667, 0.6667, 0.4515], ["Ga", 0.8333, 1.0, 0.4515], ["Ga", 0.6667, 0.1667, 0.4515], ["Ga", 0.8333, 0.5, 0.4515], ["Ga", 0.0, 0.8333, 0.4515], ["Ga", 1.0, 0.3333, 0.4515], ["N", 0.0, 0.5, 0.4373], ["N", 0.1667, 0.8333, 0.4373], ["N", 0.0, 0.0, 0.4373], ["N", 0.1667, 0.3333, 0.4373], ["N", 0.3333, 0.6667, 0.4373], ["N", 0.3333, 0.1667, 0.4373], ["N", 0.5, 0.5, 0.4373], ["N", 0.6667, 0.8333, 0.4373], ["N", 0.5, 0.0, 0.4373], ["N", 0.6667, 0.3333, 0.4373], ["N", 0.8333, 0.6667, 0.4373], ["N", 0.8333, 0.1667, 0.4373], ["Ga", 0.0, 0.5, 0.3937], ["Ga", 0.1667, 0.8333, 0.3937], ["Ga", 0.0, 0.0, 0.3937], ["Ga", 0.1667, 0.3333, 0.3937], ["Ga", 0.3333, 0.6667, 0.3937], ["Ga", 0.3333, 0.1667, 0.3937], ["Ga", 0.5, 0.5, 0.3937], ["Ga", 0.6667, 0.8333, 0.3937], ["Ga", 0.5, 0.0, 0.3937], ["Ga", 0.6667, 0.3333, 0.3937], ["Ga", 0.8333, 0.6667, 0.3937], ["Ga", 0.8333, 0.1667, 0.3937], ["N", 0.1667, 0.6667, 0.3794], ["N", 0.3333, 1.0, 0.3794], ["N", 0.1667, 0.1667, 0.3794], ["N", 0.3333, 0.5, 0.3794], ["N", 0.5, 0.8333, 0.3794], ["N", 0.5, 0.3333, 0.3794], ["N", 0.6667, 0.6667, 0.3794], ["N", 0.8333, 1.0, 0.3794], ["N", 0.6667, 0.1667, 0.3794], ["N", 0.8333, 0.5, 0.3794], ["N", 0.0, 0.8333, 0.3794], ["N", 1.0, 0.3333, 0.3794], ["H", 0.3333, 1.0, 0.3567], ["H", 0.1667, 0.1667, 0.3567], ["H", 0.3333, 0.5, 0.3567], ["H", 0.5, 0.8333, 0.3567], ["H", 0.6667, 0.6667, 0.3567], ["H", 0.6667, 0.1667, 0.3567], ["H", 0.8333, 0.5, 0.3567], ["H", 0.0, 0.8333, 0.3567], ["H", 1.0, 0.3333, 0.3567], ["Ga", 0.9992, 0.5067, 0.9991], ["Ga", 0.1617, 0.8376, 0.9989], ["Ga", 0.9985, 0.0023, 0.0004], ["Ga", 0.1702, 0.3368, 0.0004], ["Ga", 0.3248, 0.663, 0.9983], ["Ga", 0.3308, 0.1721, 0.9994], ["Ga", 0.5002, 0.5053, 0.0014], ["Ga", 0.6621, 0.8346, 0.0044], ["Ga", 0.4991, 0.9994, 0.0005], ["Ga", 0.6712, 0.3365, 0.9981], ["Ga", 0.8342, 0.6707, 0.0023], ["Ga", 0.8322, 0.1646, 0.9994], ["N", 0.1645, 0.6717, 0.0144], ["N", 0.3339, 0.0061, 0.013], ["N", 0.1665, 0.1701, 0.0149], ["N", 0.3324, 0.5035, 0.0151], ["N", 0.491, 0.8298, 0.015], ["N", 0.5022, 0.3355, 0.0126], ["N", 0.6673, 0.6696, 0.016], ["N", 0.8325, 0.0022, 0.0151], ["N", 0.6664, 0.1669, 0.0136], ["N", 0.8326, 0.5021, 0.0147], ["N", 0.9993, 0.8376, 0.0154], ["N", 1.0, 0.3355, 0.0123], ["Ga", 0.1666, 0.6676, 0.0574], ["Ga", 0.3331, 0.0007, 0.0571], ["Ga", 0.1669, 0.1673, 0.058], ["Ga", 0.3331, 0.5011, 0.058], ["Ga", 0.4972, 0.8321, 0.0581], ["Ga", 0.5007, 0.3332, 0.057], ["Ga", 0.667, 0.6667, 0.0588], ["Ga", 0.8342, 0.0011, 0.0583], ["Ga", 0.6667, 0.1668, 0.0573], ["Ga", 0.8334, 0.4999, 0.0578], ["Ga", 0.0005, 0.834, 0.0581], ["Ga", 0.0001, 0.3339, 0.057], ["N", 0.0, 0.5, 0.0721], ["N", 0.1667, 0.8333, 0.0721], ["N", 0.0, 0.0, 0.0721], ["N", 0.1667, 0.3333, 0.0721], ["N", 0.3333, 0.6667, 0.0721], ["N", 0.3333, 0.1667, 0.0721], ["N", 0.5, 0.5, 0.0721], ["N", 0.6667, 0.8333, 0.0721], ["N", 0.5, 0.0, 0.0721], ["N", 0.6667, 0.3333, 0.0721], ["N", 0.8333, 0.6667, 0.0721], ["N", 0.8333, 0.1667, 0.0721], ["Ga", 0.0, 0.5, 0.1157], ["Ga", 0.1667, 0.8333, 0.1157], ["Ga", 0.0, 0.0, 0.1157], ["Ga", 0.1667, 0.3333, 0.1157], ["Ga", 0.3333, 0.6667, 0.1157], ["Ga", 0.3333, 0.1667, 0.1157], ["Ga", 0.5, 0.5, 0.1157], ["Ga", 0.6667, 0.8333, 0.1157], ["Ga", 0.5, 0.0, 0.1157], ["Ga", 0.6667, 0.3333, 0.1157], ["Ga", 0.8333, 0.6667, 0.1157], ["Ga", 0.8333, 0.1667, 0.1157], ["N", 0.1667, 0.6667, 0.13], ["N", 0.3333, 1.0, 0.13], ["N", 0.1667, 0.1667, 0.13], ["N", 0.3333, 0.5, 0.13], ["N", 0.5, 0.8333, 0.13], ["N", 0.5, 0.3333, 0.13], ["N", 0.6667, 0.6667, 0.13], ["N", 0.8333, 1.0, 0.13], ["N", 0.6667, 0.1667, 0.13], ["N", 0.8333, 0.5, 0.13], ["N", 0.0, 0.8333, 0.13], ["N", 1.0, 0.3333, 0.13], ["Ga", 0.1667, 0.6667, 0.1736], ["Ga", 0.3333, 1.0, 0.1736], ["Ga", 0.1667, 0.1667, 0.1736], ["Ga", 0.3333, 0.5, 0.1736], ["Ga", 0.5, 0.8333, 0.1736], ["Ga", 0.5, 0.3333, 0.1736], ["Ga", 0.6667, 0.6667, 0.1736], ["Ga", 0.8333, 1.0, 0.1736], ["Ga", 0.6667, 0.1667, 0.1736], ["Ga", 0.8333, 0.5, 0.1736], ["Ga", 0.0, 0.8333, 0.1736], ["Ga", 1.0, 0.3333, 0.1736], ["N", 0.0, 0.5, 0.1879], ["N", 0.1667, 0.8333, 0.1879], ["N", 0.0, 0.0, 0.1879], ["N", 0.1667, 0.3333, 0.1879], ["N", 0.3333, 0.6667, 0.1879], ["N", 0.3333, 0.1667, 0.1879], ["N", 0.5, 0.5, 0.1879], ["N", 0.6667, 0.8333, 0.1879], ["N", 0.5, 0.0, 0.1879], ["N", 0.6667, 0.3333, 0.1879], ["N", 0.8333, 0.6667, 0.1879], ["N", 0.8333, 0.1667, 0.1879], ["Ga", 0.0, 0.5, 0.2315], ["Ga", 0.1667, 0.8333, 0.2315], ["Ga", 0.0, 0.0, 0.2315], ["Ga", 0.1667, 0.3333, 0.2315], ["Ga", 0.3333, 0.6667, 0.2315], ["Ga", 0.3333, 0.1667, 0.2315], ["Ga", 0.5, 0.5, 0.2315], ["Ga", 0.6667, 0.8333, 0.2315], ["Ga", 0.5, 0.0, 0.2315], ["Ga", 0.6667, 0.3333, 0.2315], ["Ga", 0.8333, 0.6667, 0.2315], ["Ga", 0.8333, 0.1667, 0.2315], ["N", 0.1667, 0.6667, 0.2457], ["N", 0.3333, 1.0, 0.2457], ["N", 0.1667, 0.1667, 0.2457], ["N", 0.3333, 0.5, 0.2457], ["N", 0.5, 0.8333, 0.2457], ["N", 0.5, 0.3333, 0.2457], ["N", 0.6667, 0.6667, 0.2457], ["N", 0.8333, 1.0, 0.2457], ["N", 0.6667, 0.1667, 0.2457], ["N", 0.8333, 0.5, 0.2457], ["N", 0.0, 0.8333, 0.2457], ["N", 1.0, 0.3333, 0.2457], ["H", 0.3333, 1.0, 0.2684], ["H", 0.1667, 0.1667, 0.2684], ["H", 0.3333, 0.5, 0.2684], ["H", 0.5, 0.8333, 0.2684], ["H", 0.6667, 0.6667, 0.2684], ["H", 0.6667, 0.1667, 0.2684], ["H", 0.8333, 0.5, 0.2684], ["H", 0.0, 0.8333, 0.2684], ["H", 1.0, 0.3333, 0.2684], ["O", 0.5368, 0.7931, 0.8369], ["O", 0.7333, 0.7024, 0.8618], ["O", 0.028, 0.6375, 0.7123], ["Hf", 0.1581, 0.2198, 0.7514], ["B", 0.81, 0.6311, 0.8487], ["Hf", 0.5115, 0.1128, 0.8885], ["O", 0.3243, 0.0095, 0.9089], ["O", 0.9409, 0.673, 0.8635], ["Hf", 0.1025, 0.5938, 0.7495], ["O", 0.2957, 0.808, 0.7379], ["N", 0.1538, 0.6619, 0.9132], ["O", 0.7036, 0.4833, 0.8508], ["Hf", 0.7254, 0.3611, 0.7438], ["B", 0.5356, 0.0844, 0.7795], ["N", 0.5622, 0.4692, 0.7953], ["O", 0.8912, 0.4677, 0.9003], ["O", 0.011, 0.5129, 0.668], ["Hf", 0.6202, 0.336, 0.8167], ["O", 0.0161, 0.9285, 0.8415], ["N", 0.2818, 0.6466, 0.9557], ["O", 0.4278, 0.2236, 0.8274], ["O", 0.9839, 0.8349, 0.9102], ["O", 0.5705, 0.7076, 0.7769], ["N", 0.2778, 0.5668, 0.8727], ["Hf", 0.8975, 0.9035, 0.8786], ["O", 0.0725, 0.9161, 0.7871], ["O", 0.9973, 0.5539, 0.8244], ["B", 0.1398, 0.6026, 0.9434], ["B", 0.8504, 0.8442, 0.6675], ["Hf", 0.5102, 0.5269, 0.7523], ["O", 0.9792, 0.9744, 0.6662], ["O", 0.7261, 0.8512, 0.6649], ["O", 0.1632, 0.184, 0.7977], ["Hf", 0.8511, 0.3272, 0.9336], ["N", 0.0035, 0.5224, 0.9566], ["O", 0.4991, 0.9707, 0.959], ["Hf", 0.6636, 0.6859, 0.9394], ["Hf", 0.05, 0.7667, 0.8208], ["Hf", 0.653, 0.1407, 0.6911], ["N", 0.4715, 0.6558, 0.7223], ["O", 0.7455, 0.877, 0.9104], ["O", 0.3086, 0.1942, 0.9567], ["Hf", 0.924, 0.3607, 0.8083], ["Hf", 0.5746, 0.4876, 0.8844], ["B", 0.0576, 0.6468, 0.6822], ["N", 0.3153, 0.4169, 0.7726], ["O", 0.0073, 0.3637, 0.8496], ["O", 0.4512, 0.5163, 0.8455], ["O", 0.014, 0.0206, 0.9604], ["O", 0.6543, 0.838, 0.9635], ["N", 0.3764, 0.6633, 0.6651], ["O", 0.9359, 0.0439, 0.76], ["O", 0.6374, 0.2994, 0.6661], ["Hf", 0.157, 0.1496, 0.6883], ["Hf", 0.4944, 0.3283, 0.6938], ["O", 0.3199, 0.3438, 0.9159], ["O", 0.1751, 0.0569, 0.7316], ["Hf", 0.3943, 0.7919, 0.863], ["N", 0.5889, 0.9882, 0.7841], ["O", 0.0579, 0.3536, 0.9108], ["O", 0.5235, 0.2915, 0.8871], ["O", 0.3944, 0.039, 0.777], ["Hf", 0.6879, 0.0239, 0.8268], ["Hf", 0.6666, 0.981, 0.9329], ["N", 0.6269, 0.9585, 0.724], ["Hf", 0.0545, 0.5537, 0.8693], ["Hf", 0.0459, 0.2373, 0.8768], ["Hf", 0.5477, 0.8187, 0.6867], ["Hf", 0.3268, 0.5025, 0.6924], ["O", 0.8316, 0.6756, 0.8171], ["O", 0.2316, 0.3376, 0.8519], ["O", 0.8428, 0.7205, 0.665], ["O", 0.8709, 0.1534, 0.8011], ["O", 0.1236, 0.768, 0.6668], ["Hf", 0.6347, 0.6824, 0.8174], ["Hf", 0.9368, 0.6465, 0.9266], ["O", 0.9018, 0.4726, 0.7686], ["O", 0.2105, 0.7659, 0.8489], ["O", 0.829, 0.6808, 0.9611], ["O", 0.5493, 0.205, 0.7182], ["O", 0.736, 0.2444, 0.8318], ["Hf", 0.4708, 0.8012, 0.7537], ["O", 0.121, 0.7363, 0.7799], ["N", 0.6378, 0.233, 0.7776], ["O", 0.2865, 0.6234, 0.7739], ["O", 0.729, 0.5754, 0.9124], ["O", 0.069, 0.0855, 0.8963], ["O", 0.0329, 0.1936, 0.7161], ["O", 0.8346, 0.1998, 0.665], ["O", 0.6307, 0.47, 0.727], ["Hf", 0.2189, 0.9252, 0.7565], ["O", 0.51, 0.5352, 0.9615], ["O", 0.2207, 0.3584, 0.9595], ["N", 0.3274, 0.3225, 0.7175], ["O", 0.1567, 0.4833, 0.718], ["O", 0.4851, 0.4732, 0.6669], ["B", 0.2895, 0.2997, 0.945], ["O", 0.7155, 0.3404, 0.9585], ["Hf", 0.3168, 0.8516, 0.935], ["Hf", 0.9936, 0.3311, 0.6932], ["B", 0.3175, 0.4813, 0.8575], ["O", 0.5013, 0.6068, 0.9072], ["O", 0.3267, 0.1671, 0.667], ["Hf", 0.779, 0.0888, 0.7538], ["Hf", 0.3491, 0.3381, 0.8136], ["O", 0.7677, 0.8919, 0.8133], ["O", 0.0905, 0.4011, 0.7779], ["O", 0.6928, 0.1556, 0.9083], ["O", 0.5145, 0.0102, 0.8519], ["O", 0.8672, 0.0677, 0.8609], ["O", 0.8199, 0.1473, 0.9571], ["B", 0.2355, 0.4832, 0.7762], ["Hf", 0.137, 0.0071, 0.9324], ["N", 0.159, 0.8569, 0.9571], ["Hf", 0.9725, 0.0106, 0.8034], ["Hf", 0.2938, 0.5168, 0.9207], ["N", 0.1535, 0.3186, 0.6675], ["N", 0.5291, 0.973, 0.6665], ["O", 0.4796, 0.8818, 0.9036], ["N", 0.8226, 0.2576, 0.7248]]}, "definitions": "The barrier for holes is the channel's valence edge less the insulator's, and that for electrons is the insulator's conduction edge less the channel's. By our own rule, the glass's valence edge passes over one filled level for every 20 anions, which in oxides usually puts it 0.2 to 0.7 eV under the highest, and with nitrogen can put it further. Its conduction edge passes over up to as many empty levels that are spread over fewer than ten atoms.", "run_times": ["r²SCAN and HSE06 on the channel's crystal (4 atoms): 11 s on 16 vCPUs (Intel Xeon).", "melt, quench and vibrations of the glass with PET-MAD, 6 runs (109 atoms): 2,506 to 2,654 s each on 4 vCPUs (AMD EPYC).", "r²SCAN relaxation of the glass in the DFT code, 6 runs (109 atoms): 386 to 775 s each on 16 vCPUs (Intel Xeon).", "levels of the glass in the DFT code, once with HSE06 and twice with dielectric-dependent PBE0, 6 runs (109 atoms): 674 to 2,979 s each on 16 vCPUs (Intel Xeon).", "melt and quench of the insulator on the channel with PET-MAD, 10 runs (288 atoms): 942 to 2,971 s each on 16 vCPUs (AMD EPYC, Intel Xeon).", "r²SCAN relaxation of the stack in the DFT code, 10 runs (378 atoms): 438 to 1,867 s each on 16 vCPUs (AMD EPYC, Intel Xeon)."]}